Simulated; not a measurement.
{"what": "Modifying a surface, as before an etch: O replaced by 2 Cl, on bare α-quartz SiO₂(0001), closed by siloxane bridges", "coverage": "5 exchanges in the cell, which is 3.5 per nm², or 5/7 for each (1×1) cell of the unreconstructed face", "series": "The coverage changes, through 1, 2, 4, 5, 7 and 10 in the cell.", "method": "Plane-wave PAW DFT in our DFT code, with a smooth cutoff centred on 570 eV, a Γ-centred 2×2 mesh, a dipole correction, and Gaussian smearing of 0.02 eV, extrapolated to zero. Slabs and gases were relaxed in r²SCAN+rVV10. RPBE, rev-vdW-DF2 and HSE06 are single points on the r²SCAN+rVV10 structures and lattice, and of those only rev-vdW-DF2 has dispersion. The cell keeps the untreated lattice, so a modified layer can be strained. Energies have no zero-point, thermal or spin–orbit terms, and none is a barrier. Each slab's energy had a search for lower electronic states, spin-polarised ones included (a lighter one in HSE06). Each gas is the lowest of a few shapes, in each functional's own lowest spin, which needn't be the measured ground state.", "starting_surface": "H₁₄O₇₇Si₃₅, over 143.6 Å². The slab was cut from the bulk crystal, with five planes of Si. Its lowest layers are held at the bulk's places, and their cut bonds are capped with OH. Its top was annealed with the learned potential PET-MAD-S 1.6, and r²SCAN+rVV10 then chose among several forms. Its highest filled level lies at its back.", "search": "Basin hopping with short anneals, on the learned potentials PET-MAD-XS and PET-MAD-S (1.6), which have no spin, tried 8,921 structures, with the added atoms on the surface, in its bonds and beneath it. From the lowest, 200 more were tried on another learned potential. The lowest structures at a neighbouring coverage (after a further search) and with other added elements were also tried here, first on a learned potential. The structure shown was missed by this coverage's own search, and found by a further search from a neighbouring coverage's lowest. The surface's own atoms could move, but none was added or lost beyond the exchange, which fixes only the net composition. A structure didn't count if a molecule had come off, if two like added atoms had bonded, if one lay among the held atoms, or if it stood over 6 Å above the starting top. DFT calculated 22 of them and relaxed 9, with PET-MAD-S choosing the optimiser's steps. The lowest in this cell needn't be the real surface's form, nor one that it can reach.", "known_errors": "This surface's values haven't been checked against measurements. On elemental metals, r²SCAN+rVV10 overbound 14 measured adatoms by a mean 12% of their bonds (0.41 eV), and RPBE erred by 5%. Against nine measured enthalpies of reactions among main-group gases, the bare electronic energies were off by a mean 2% (0.16 eV) in r²SCAN+rVV10, 8% in RPBE, 5% in rev-vdW-DF2 and 2% in HSE06. Against four of tungsten's fluorides, which also lack spin–orbit coupling, r²SCAN+rVV10 overbound by a mean 7% (0.9 eV). Removal energies haven't been checked against measurements, and aren't etch rates. They can jump by several eV between coverages, with how well the hole heals. Of about 1,600 whose remaining atoms another calculation also reached, a fifth were over 10% lower with the rest in its lowest known form. RPBE's removal energies can be far below the others'. In one test each on Si, TiN and HfO₂, relaxing the slabs in RPBE at its own volume raised them by 1, 5 and 19% (up to 0.65 eV), which closed under a fifth of that difference. A second search, twice as hard and from another seed, ended over 0.05 eV a cell above or below the first in 3 of 78 plain overlayers, and in 33 of 76 rebuilt layers. Those 33 differed by a median 3% of the mean reaction energy (0.04 eV), and four by over 10%. On the same structures and one k-point, VASP differed from our DFT code by a mean 0.7% in both 173 reaction energies (0.01 eV) and 100 removal energies (0.03 eV). Lower structures can still have been missed. A rebuilt layer's shift of levels depends on the structure that its search ended in, which all the methods share. In 76 such layers a second search moved it by a mean 22% (0.24 eV) in r²SCAN+rVV10, and by up to 2 eV, with a change of sign. It moved 78 plain overlayers' shifts by a mean 4%, and seven of those by 0.05 to 0.5 eV.", "lowest_structure_in_r²SCAN+rVV10": "Back bonds broken in the cell, besides those of the atoms that were exchanged: 13. Added atoms that lie beneath a neighbour: 0. Atoms other than H, N, O, S and halogens that lie over 1.2 Å from the starting places that they best match: 14 Si (up to 4.5 Å; 3 lifted by over 1.5 Å, and at most 3.4). With so many moved, another matching of the atoms could give far fewer broken and new bonds. New bonds among the surface's own atoms: 13 Si–O.", "reaction_energies_eV (negative is downhill)": [{"reaction": "O(surface) + 2 HCl(g) → 2 Cl(surface) + H₂O(g)", "mean_from_the_starting_surface": {"r²SCAN+rVV10": -0.47, "RPBE": -0.3, "rev-vdW-DF2": -0.51, "HSE06": -0.29}, "methods_on_its_sign": "they agree", "mean_from_4_to_5_in_the_cell": {"r²SCAN+rVV10": -0.68, "RPBE": -0.18, "rev-vdW-DF2": -0.52, "HSE06": -0.61}}, {"reaction": "O(surface) + Cl₂(g) → 2 Cl(surface) + 1/2 O₂(g)", "mean_from_the_starting_surface": {"r²SCAN+rVV10": 0.09, "RPBE": 0.25, "rev-vdW-DF2": 0.19, "HSE06": 0.37}, "methods_on_its_sign": "they agree"}], "taking_off_an_atom": {"about": "The energy to take one atom of the surface into the gas, alone or with ligands from within 5 Å. PET-MAD-S ranked up to 12 unlike atoms that have enough within that reach, mostly with only their own and the nearest others, and DFT relaxed what the easiest of those left behind. That had no further search, so each value is an upper bound on its reaction's energy in this cell. A lone atom was taken from a modified site. Bonds and moves are net changes, since a like atom can drop into the hole. Only these products were tried.", "from_this_surface": [{"leaves_as": "SiCl₄(g)", "its_unpaired_electrons_in_r²SCAN+rVV10": 0, "energy_eV": {"r²SCAN+rVV10": 6.56, "RPBE": 4.43, "rev-vdW-DF2": 5.98, "HSE06": 5.57}, "methods_on_the_sign": "they agree", "bonds_cut": {"Si–O": 2, "Si–Cl": 2}, "net_bonds_gained_by_the_rest": {"Si–O": 2}, "its_ligands": "It had 2 of its 4 ligands, and took 2 from other atoms.", "atoms_tried": 7, "largest_move_of_the_rest_Å": 1.86, "with_the_rest_in_its_lowest_known_form": {"about": "Another calculation reached a lower structure of the remaining atoms, by taking SiCl₄ off the surface with O replaced by 2 Cl (5 in the cell), in another structure of that surface. Getting there from this one may take several hops, which weren't calculated.", "energy_eV": {"r²SCAN+rVV10": 5.97, "RPBE": 4.39, "rev-vdW-DF2": 5.4, "HSE06": 5.47}}}]}, "the_modified_layer": {"about": "All in r²SCAN+rVV10, as means over each group. For the surface's own atoms, two numbers are the values before and after the modification. Bonds are judged by distance. A back bond joins two of the starting surface's atoms, other than H and terminal groups, and counts as broken once it's 25% longer or another atom has gone into it. ICOHP (more negative for a stronger covalent bond, and not a bond energy) and the bond order ICOBI come from our DFT code's own, still provisional projection, and compare only between bonds of the same elements. Bader's charges are left out where their basins are in doubt. Löwdin's depend on the projection, and show only trends.", "added_atoms": [{"atoms": "10 Cl, bonded to 1 Si", "height_over_those_Å": 1.15, "Bader_charge_e": -0.77, "Löwdin_charge_e": -0.21, "Cl–Si": {"length_Å": 2.013, "ICOHP_eV": -8.36, "ICOBI": 0.93}}], "lowest_and_highest_added_atom_over_the_starting_top_Å": [-2.28, 4.42], "mean_distance_to_the_nearest_like_added_atom_Å": {"Cl": 3.41}, "the_surface's_atoms": [{"atoms": "5 Si, bonded to 1 Cl of the added atoms", "rise_Å": 0.26, "Bader_charge_e": [3.35, 3.3], "change_of_Löwdin_charge_e": -0.16, "back_bonds_an_atom": {"before": 4.0, "kept": 2.4, "broken": 0.8, "lost_in_the_exchange": 0.8, "new": {"O": 0.6}}, "kept_back_bonds": {"to": "O", "length_Å": [1.61, 1.615], "ICOHP_eV": [-9.09, -8.82], "ICOBI": [0.757, 0.754]}}, {"atoms": "3 lifted Si, bonded to 1 Cl of the added atoms", "rise_Å": 2.6, "Bader_charge_e": [3.35, 3.29], "change_of_Löwdin_charge_e": -0.15, "back_bonds_an_atom": {"before": 4.0, "kept": 2.3, "broken": 1.7, "new": {"O": 0.7}}, "kept_back_bonds": {"to": "O", "length_Å": [1.607, 1.619], "ICOHP_eV": [-9.12, -8.71], "ICOBI": [0.757, 0.746]}}, {"atoms": "1 Si, bonded to 2 Cl of the added atoms", "rise_Å": 0.99, "Bader_charge_e": [3.35, 3.22], "change_of_Löwdin_charge_e": -0.32, "back_bonds_an_atom": {"before": 4.0, "kept": 2.0, "lost_in_the_exchange": 2.0}, "kept_back_bonds": {"to": "O", "length_Å": [1.61, 1.61], "ICOHP_eV": [-9.05, -8.6], "ICOBI": [0.752, 0.75]}}], "broken_back_bonds_in_the_cell": 13}, "levels_eV": {"about": "The edges are the highest filled and lowest empty levels on the mesh, from the vacuum over the top face. The whole slab's are often states of its untreated back, so the upper half's take only levels with a third or more of their weight above about the starting slab's middle, and can jump by 1 eV or more as a level crosses that share. They are a thin slab's, which may be surface states, and aren't the bulk's ionisation energy or electron affinity.", "edges": {"r²SCAN+rVV10": {"before": {"whole_slab": [-8.75, -2.26], "upper_half": [-8.84, -1.56]}, "after": {"whole_slab": [-8.28, -2.17], "upper_half": [-8.28, -1.52]}}, "HSE06": {"before": {"whole_slab": [-9.69, -1.99], "upper_half": [-9.74, -1.36]}, "after": {"whole_slab": [-8.95, -1.92], "upper_half": [-8.95, -1.36]}}}, "rise_of_the_vacuum_level_over_the_held_atoms'_potential": {"r²SCAN+rVV10": -0.02, "RPBE": 0.02, "rev-vdW-DF2": -0.05, "HSE06": -0.04}}, "other_structures": {"others_that_r²SCAN+rVV10_relaxed_to_within_0.01_to_0.2_eV_a_cell": 2, "some_with_other_sites_or_bonds (which needn't be the next lowest)": [{"r²SCAN+rVV10_energy_above_this_one_eV_a_cell": 0.06, "added_atoms": "10 Cl bonded to 1 Si. Broken bonds of the surface's own: 14. New ones: 14."}, {"r²SCAN+rVV10_energy_above_this_one_eV_a_cell": 2.84, "added_atoms": "10 Cl bonded to 1 Si. Broken bonds of the surface's own: 2. New ones: 2."}]}, "structure": {"about": "Relaxed in r²SCAN+rVV10, in Cartesian Å, and without its 49 deepest atoms.", "cell": [[12.878, 0.0, 0.0], [-6.439, 11.153, 0.0], [0.0, 0.0, 27.0]], "added": ["Cl -5.55 10.98 14.36", "Cl -1.26 8.00 12.82", "Cl 10.35 0.82 12.22", "Cl 5.13 3.55 11.61", "Cl 4.37 7.05 11.42", "Cl 10.39 3.85 11.27", "Cl 6.61 0.64 11.20", "Cl 1.21 6.68 10.94", "Cl 0.71 3.63 9.54", "Cl 3.69 4.96 7.65"], "others": ["O -4.11 8.70 13.04", "Si -5.24 9.84 12.74", "O 6.29 9.05 12.32", "Si -3.09 8.04 11.98", "O -3.57 6.56 11.54", "O -4.74 10.75 11.48", "Si 5.54 8.61 10.97", "O -3.09 8.93 10.62", "O 4.74 9.89 10.40", "Si -3.06 5.56 10.37", "Si 10.75 0.28 10.31", "Si 6.10 2.37 10.29", "Si -3.87 10.29 10.19", "O 6.54 8.16 9.78", "O 3.66 0.22 9.78", "O 7.42 3.10 9.74", "O 11.89 1.21 9.65", "O -1.83 6.20 9.57", "O 1.98 9.09 9.37", "O 9.46 0.36 9.35", "O 8.67 5.31 9.27", "Si 1.10 7.75 9.24", "O 5.17 2.14 8.99", "O -0.41 8.25 8.95", "O -4.85 10.09 8.91", "Si -0.52 2.34 8.59", "Si 7.82 4.14 8.56", "Si 2.25 10.40 8.46", "Si 4.12 1.03 8.46", "Si 6.94 8.99 8.44", "Si -1.52 7.22 8.37", "O 1.51 6.78 7.99", "O -1.74 3.16 7.93", "O 0.92 11.13 7.91", "O 6.56 4.83 7.86", "O -2.81 8.02 7.86", "O 2.85 1.73 7.79", "O 5.65 9.70 7.79", "O 8.61 3.34 7.40", "O 0.26 1.64 7.36", "O 4.82 0.09 7.34", "O 7.54 8.03 7.30", "O 3.09 9.88 7.20", "O -0.89 6.42 7.10", "Si 10.05 3.06 6.73", "Si 5.45 4.66 6.72", "Si -0.16 11.01 6.71", "Si 1.71 1.46 6.68", "Si 0.68 6.28 6.67", "Si -3.87 7.83 6.66", "Si 4.54 9.49 6.63", "O 0.92 4.78 6.13", "O 10.06 1.57 6.10", "O -4.66 11.12 6.09", "O 5.45 3.18 6.08", "O -0.09 9.53 6.08", "O 4.54 7.98 6.08", "O 9.08 6.34 6.07", "O 6.62 0.93 5.54", "O 10.33 4.12 5.54", "O 5.71 5.71 5.52", "O -3.51 8.87 5.48", "O 1.98 2.49 5.47", "O 1.09 7.28 5.46", "O 4.88 10.48 5.41", "Si -3.97 10.30 4.89", "Si 1.54 3.93 4.89", "Si 0.63 8.71 4.89", "Si 6.14 2.33 4.89", "Si 5.22 7.11 4.89", "Si 10.74 0.74 4.89", "Si -3.05 5.52 4.89"]}, "beyond_DFT": {"method": "The RPA is exact exchange and the random-phase approximation's correlation on PBEsol's orbitals, in our DFT code, as single points without spin on the r²SCAN+rVV10 structures, and rSE adds renormalised single excitations. The slabs have one shifted k-point, or 2×2 where that needed a large correction, and 10 Å or more of vacuum, and the response a cutoff of 200 eV, with our DFT code's own corrections for the mesh and that cutoff. A 2×2 mesh moved three such energies by at most 2%, and six with large corrections by 1 to 22% (about 0.02 eV at most). 400 eV moved three on Si(100) by about 1%. These values haven't been checked against measurements.", "k_mesh": "1×1", "reaction": "O(surface) + 2 HCl(g) → 2 Cl(surface) + H₂O(g)", "mean_from_the_starting_surface_eV": {"RPA": -0.32, "RPA+rSE": -0.33}}, "run_times": ["r²SCAN+rVV10 relaxation of the starting surface in our DFT code, with other functionals' single points (126 atoms): 661 s on 16 vCPUs (AMD EPYC).", "r²SCAN+rVV10 relaxations of a gas in our DFT code, with other functionals' single points, 5 runs (2 to 5 atoms): 71 to 800 s each on 8 vCPUs (AMD EPYC).", "relaxations with the treatment undone, on the learned potential PET-MAD-S (1.6): 120 s on 16 vCPUs (AMD EPYC 9755).", "HSE06 single points in our DFT code, from r²SCAN+rVV10's states (126 atoms): 1,270 s on 32 vCPUs (Intel Xeon).", "basin hopping on the learned potentials PET-MAD-XS and PET-MAD-S (1.6), 7 runs (131 atoms): 2,055 to 3,491 s each on 16 vCPUs (AMD EPYC, Intel Xeon).", "random changes to structures, with no calculation: 10 s on 4 vCPUs (AMD EPYC).", "relaxations with a learned potential, and not DFT, 5 runs (131 atoms): 1 to 10 s each on one shared H100.", "r²SCAN+rVV10 relaxations of a coverage's candidates in our DFT code, with other functionals' single points, 4 runs (131 atoms): 445 to 3,000 s each on 16 vCPUs (AMD EPYC, AMD EPYC 9755).", "r²SCAN+rVV10 relaxations of the surfaces that products leave behind, in our DFT code, with other functionals' single points (126 atoms): 1,017 s on 16 vCPUs (AMD EPYC 9755).", "HSE06 single points in our DFT code, from r²SCAN+rVV10's states (131 atoms): 69 s on one H100.", "the RPA on PBEsol's orbitals, in our DFT code, 4 runs (2 to 131 atoms): 12 to 89 s each on one H100."]}